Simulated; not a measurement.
{"material": "I4/mmm Pt₂Si(112) on P6/mmm LaZn₅(10-10)", "family": "joints between two conductors", "design": {"substrate": "LaZn5", "film": "Pt2Si", "fit": 1}, "method": "One abrupt interface between two stoichiometric slabs in vacuum, at 0 K, with the film strained to the substrate. Each crystal was relaxed beforehand in r²SCAN+rVV10 in VASP. The learned potential PET-MAD ranked its faces and endings, and with D3 chose the arrangement, and but for a ferromagnet set the film's thinning and inner displacements and each slab's far face, which DFT holds as they are. r²SCAN+rVV10 in our DFT code (PAW, 480 eV, dipole correction) relaxed up to 6 Å on each side of the interface, and the same atoms of each slab alone, for up to three pairs of endings. The values are those of the pair with the highest work of separation less what its two cuts cost in the potential.", "check_against_measurements": {"summary": "The works were compared with published values for 30 pairs. The 6 pairs of solid elements, whose values rest on estimated surface energies, were 0.27 J/m² off (root mean square), but the 24 of a metal on a carbide, nitride or boride, mostly measured as liquid drops and then raised by 28% (the median by which the solid metals' calculated surface energies exceed their liquids' measured surface tensions), were 1.3 J/m² too high on average, and their differences hardly beat predicting none (1.15 against 1.26 J/m²). The work functions of 41 faces, nearly all of elements, were 0.31 eV off, and 0.11 eV too low on average. Works between other compounds, and the distance, are unchecked. About a fifth of the library was added after this comparison: most of its magnets, ordered alloys and semimetals, every crystal of over 24 atoms, and those with Pr, Nd or a noble gas.", "properties": {"work of separation": {"bar": "missed, with an error in a change of 1.18 J/m², against a bar of 0.45 and 1.44 for predicting no change", "least_change_taken_as_resolved": "1.45 J/m²"}, "contact potential": {"bar": "missed, with an error in a change of 0.41 eV, against a bar of 0.30 and 0.82 for predicting no change", "least_change_taken_as_resolved": "0.45 eV"}}}, "known_limit": "Where a line on other endings gives only their values, their warnings weren't printed. Such an ending may have a field, charge in its bands, next to no gap or rearranged atoms, as about half of those in a test of junctions did.", "warnings": ["Nothing tests whether the two crystals would react, or whether this interface could be grown. Other faces, endings or oxygen contents can give very different values."], "substrate": {"formula": "LaZn5", "space_group": "P6/mmm", "lattice_lengths_A": [5.41, 5.41, 4.183], "face": "(10-10)", "cells_in_the_ending": 1, "outer_planes_before_relaxing": "Zn, LaZn at 1.6 Å", "bare_work_function_eV": 4.08}, "film": {"formula": "Pt2Si", "space_group": "I4/mmm", "lattice_lengths_A": [3.938, 3.938, 5.954], "face": "(112)", "cells_in_the_ending": 1, "outer_planes_before_relaxing": "Pt₂Si, Pt₂Si at 2.0 Å", "bare_work_function_eV": 5.29}, "fit": "1 cell of Pt₂Si(112) on 1 of LaZn₅(10-10), with [11-1] along [0001], in 22.6 Å² and 36 atoms; the film is strained by +2.6% and −2.9% in the plane and −0.1% along its normal", "values": {"work_of_separation_J_per_m2": 3.7, "shortest_distance_across_A": 2.59, "contact_potential_eV": 1.21}, "standard_errors": {"work_of_separation_J_per_m2": 0.1, "contact_potential_eV": 0.48, "shortest_distance_across_A": 0.01}, "definitions": {"work_of_separation_J_per_m2": "The energy to part the interface into two relaxed slabs, with the film still strained.", "shortest_distance_across_A": "The shortest distance between an atom of the substrate and one of the film.", "contact_potential_eV": "The film's work function less the substrate's, on the bare faces that join.", "standard_errors": "Rough allowances for tied endings, a field in a slab or charge in r²SCAN's bands. They aren't statistical, and leave out the method's own error."}, "search": ["the learned potential PET-MAD, with D3's dispersion, relaxed 30 placings of 3 pairs of endings, and has a work of separation of 3.92 J/m² for this one", "LaZn₅ ends, before relaxing and in one cell of its face, in Zn, LaZn at 1.6 Å", "Pt₂Si ends, before relaxing and in one cell of its face, in Pt₂Si, Pt₂Si at 2.0 Å"], "other_endings": ["in the same DFT with LaZn₅ ending in LaZn, Zn at 1.6 Å, Zn₂ at 2.3 Å, which ranks 0.08 J/m² behind: contact potential +2.17 eV and work of separation 3.49 J/m²", "in the same DFT with LaZn₅ ending in Zn, Zn₂ at 0.8 Å, Zn at 1.6 Å, which ranks 0.64 J/m² behind: contact potential +1.12 eV and work of separation 2.93 J/m²", "another pair of endings ties with the first, in this ranking or in the potential's alone, so its values could have come first"], "bonding": "shortest distance across 2.59 Å (Pt–Zn, the film's atom first); contacts within 1.17 times their covalent radii and 0.7 Å of both atoms' shortest: Pt–Zn 26.5 per nm² at 2.59–2.70 Å, Si–La 4.4 per nm² at 2.99 Å", "structure": {"cell_A": [[4.183, 0.0, 0.0], [0.0, 5.41, 0.0], [0.0, 0.0, 38.4]], "symbols": "Zn Zn Zn La Zn Zn Zn Zn Zn La Zn Zn Zn Zn Zn La Zn Zn Pt Pt Si Pt Pt Si Pt Pt Si Pt Pt Si Pt Pt Si Pt Pt Si", "substrate_atoms": 18, "positions_from_the_learned_potential_A": [[2.09, 1.28, 7.13], [2.09, 4.13, 7.13], [4.18, 2.7, 7.48], [0.0, 5.41, 9.14], [2.09, 2.7, 9.3], [4.18, 2.7, 10.77], [2.09, 4.07, 11.54], [2.09, 1.34, 11.54], [0.0, 5.41, 12.28], [0.0, 2.7, 13.85], [2.09, 5.41, 13.85], [4.18, 5.41, 15.36], [2.09, 1.37, 16.15], [2.09, 4.05, 16.16], [0.0, 2.71, 16.94], [4.17, 0.01, 18.43], [2.1, 2.71, 18.53], [0.02, 2.71, 20.12], [0.73, 4.04, 31.16], [0.73, 1.38, 31.16], [2.82, 2.71, 31.27], [2.77, 1.35, 29.21], [2.77, 4.07, 29.21], [0.67, 0.01, 29.24], [0.58, 4.05, 27.21], [0.58, 1.36, 27.21], [2.67, 2.71, 27.21], [2.55, 1.36, 25.18], [2.55, 4.06, 25.18], [0.46, 0.0, 25.21], [0.36, 4.04, 23.24], [0.36, 1.38, 23.24], [2.45, 2.71, 23.04], [2.12, 1.34, 20.88], [2.12, 4.08, 20.88], [0.02, 0.01, 21.36]], "relaxed_positions_A": [[2.09, 1.28, 7.13], [2.09, 4.13, 7.13], [4.18, 2.7, 7.48], [0.0, 5.41, 9.14], [2.09, 2.7, 9.3], [4.18, 2.7, 10.77], [2.09, 4.07, 11.54], [2.09, 1.34, 11.54], [0.0, 5.41, 12.28], [0.0, 2.7, 13.85], [2.09, 5.41, 13.85], [4.16, 5.41, 15.41], [2.06, 1.34, 16.23], [2.06, 4.07, 16.23], [-0.03, 2.71, 16.96], [4.11, 0.0, 18.51], [2.07, 2.71, 18.6], [-0.02, 2.71, 20.24], [0.77, 4.04, 31.24], [0.77, 1.38, 31.24], [2.86, 2.71, 31.36], [2.82, 1.35, 29.3], [2.82, 4.07, 29.3], [0.72, 0.01, 29.33], [0.62, 4.05, 27.29], [0.62, 1.36, 27.29], [2.71, 2.71, 27.3], [2.64, 1.36, 25.28], [2.64, 4.06, 25.28], [0.56, 0.0, 25.3], [0.46, 4.03, 23.34], [0.46, 1.38, 23.34], [2.55, 2.71, 23.08], [2.07, 1.34, 20.92], [2.07, 4.08, 20.92], [-0.03, 0.0, 21.49]], "largest_force_eV_per_A": 0.03}, "run_times": ["structure search with the learned potential PET-MAD and D3 (36 atoms): 77 s on 16 vCPUs (Intel Xeon).", "r²SCAN+rVV10 relaxation of a slab in our DFT code, 7 runs (18 to 36 atoms): 23 to 111 s each on 16 vCPUs (AMD EPYC, Intel Xeon).", "r²SCAN+rVV10 single point of a slab in our DFT code, 7 runs (18 to 36 atoms): 15 to 63 s each on 16 vCPUs (AMD EPYC, Intel Xeon)."]}